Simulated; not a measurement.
{"material": "amorphous SiO₂/largely crystalline HfO₂ with an oxide layer of 75% Al and 25% Ge", "family": "dipole layers between amorphous silica and largely crystalline hafnia", "design": {"dopant": "Ge", "codopant": "Al", "share": 75}, "added_cations_1e14_per_cm2": {"Al": 5.44, "Ge": 1.81}, "method": "Learned potentials made this structure. NEP89 quenched the two films, and PET-MAD relaxed them, and then, with every mass set to 25 u, melted the middle of the stack at 5000 K, held it at 3200 K for 4.5 ps, cooled it to 1400 K in 9 ps and then to 100 K, and relaxed it. r²SCAN at 500 eV (PAW, Γ point, dipole correction) then relaxed it for up to 12 steps, towards 0.12 eV/Å. Atoms tagged 0 stayed where the potentials put them, and those tagged 2 moved as one body. The undoped stacks' and crystalline oxides' values were calculated beforehand in the DFT code, with the same PAW files. A threshold shift is the vacuum step of a blank, which is the same stack with a layer of HfO₂, less this stack's.", "check_against_measurements": "This method missed its check: for six elements, differences between mean shifts were 0.32 V off, where 0.25 was allowed and predicting no change gives 0.44. That supports a large change's direction, and not its size. The other quantities are unchecked. Measured with Al alone, in other stacks: +40 mV for each 10¹⁴/cm² (Suarez-Segovia et al., IEEE Electron Device Letters), and +0.12 V for 0.56 nm of its oxide (Zheng et al., IEEE Transactions on Electron Devices, 2022). No measured shift was compared for Ge.", "limits": "There is no silicon channel, gate metal or fixed charge, and the layer was put at the interface by hand. The potentials have no explicit long-range electrostatics. PET-MAD's energies favour large dipoles more than r²SCAN's do, so it probably exaggerates differences between layers. The slab's free faces can set its gap. The melt's height is fixed by an assumed volume for each oxide, which the added thickness mostly repeats.", "note": "This is one small glass. Its step scatters from glass to glass by 0.6 to 1.2 V, depending on the layer, so only the mean of many is a prediction. A state's shares are as the DFT code divides it among the atoms, and another division would give other shares.", "zero_of_the_shifts": "The blank only adds HfO₂ to HfO₂, which should shift nothing, yet its vacuum step lies 0.26 ± 0.05 V from that of the stack with no layer, for an unknown cause. So the zero of these shifts is unsure by about that much, and those from the blank were mostly more negative than the measured ones.", "threshold_shift_of_all_cells_V": {"mean": 0.224, "standard_error": 0.083, "cells": 125, "mean_from_the_stack_with_no_layer": 0.476}, "r2SCAN": {"vacuum_step_hafnia_less_silica_eV": -0.407, "slab_gap_eV": 4.007, "highest_filled_state_shares": {"O": 0.95, "Si": 0.0, "Hf": 0.05, "Al": 0.0, "Ge": 0.0}, "lowest_empty_state_shares": {"O": 0.57, "Si": 0.03, "Hf": 0.21, "Al": 0.05, "Ge": 0.15}, "threshold_shift_V": -1.215, "largest_force_left_eV_per_angstrom": 0.077, "dopants": {"Al": {"effective_coordination_number": 4.05, "oxygen_bond_angstrom": 1.791, "share_of_its_oxygens_on_Si": 0.33, "share_of_its_oxygens_on_Hf": 0.75}, "Ge": {"effective_coordination_number": 3.92, "oxygen_bond_angstrom": 1.758, "share_of_its_oxygens_on_Si": 0.38, "share_of_its_oxygens_on_Hf": 0.5}}, "Si_O_Si_bridges": 39, "oxygens_on_one_Si": 18, "O_O_bonds": 0}, "structure_from_the_learned_potentials": {"cell_angstrom": [10.5, 10.5, 29.0], "elements": "O Si O Si O O O Si Si Si Si O O O O O O O Si O O O O O O O O Si Si O O O Si Si Si Si O O O O O Si O Si Si O O Si O O O Si Si Si O O Si O O O O O O O O O O Si Si O O Si O O O O Hf O Hf O Hf O O O O O O O Hf O O O O Hf O Hf Hf Hf Hf Hf O O O O O O O O Hf Hf O O O O O O O O Hf Hf O O Hf O Hf O O Hf O Hf O Hf O O Hf O Hf O Hf Hf O Hf O O O Al O Al Al O Al O O O O O O Ge O O O Al O Al Ge", "tags": "111000110111011110001100110111010010110011110001111000000001000001000001122112111111121221121221221122221211112111222112122222222112112122121122111111111111111111111", "positions_angstrom": [[5.477, 6.085, 11.948], [1.575, 0.795, 12.147], [6.48, 2.528, 10.072], [8.991, 2.382, 6.535], [5.299, 9.043, 7.434], [9.316, 6.219, 5.449], [1.582, 7.125, 14.258], [9.296, 1.852, 11.582], [4.609, 7.704, 8.017], [3.269, 4.415, 11.28], [5.685, 2.484, 11.512], [1.772, 9.501, 9.531], [9.418, 9.768, 7.796], [10.088, 8.538, 10.163], [6.854, 5.623, 9.741], [2.545, 3.809, 18.72], [4.182, 5.234, 9.963], [3.86, 3.095, 8.322], [1.38, 1.75, 6.894], [6.755, 5.609, 5.442], [2.551, 0.9, 13.429], [4.911, 7.591, 9.629], [10.026, 8.776, 5.448], [5.055, 3.831, 6.183], [6.38, 3.393, 12.63], [8.828, 1.277, 10.105], [8.08, 2.36, 7.889], [5.524, 6.258, 10.366], [9.256, 4.997, 11.754], [8.09, 5.644, 12.631], [10.437, 7.407, 7.647], [8.993, 3.425, 11.598], [5.292, 5.45, 6.115], [2.692, 6.386, 6.466], [2.448, 0.474, 9.414], [8.342, 5.941, 9.075], [7.837, 10.327, 18.845], [9.418, 5.52, 10.182], [0.071, 2.704, 6.807], [8.96, 0.892, 5.83], [2.129, 4.164, 10.115], [1.04, 8.786, 10.797], [2.858, 5.238, 12.56], [5.153, 8.853, 16.826], [9.948, 10.167, 6.298], [8.339, 5.241, 7.634], [8.464, 3.611, 5.616], [7.503, 1.589, 9.205], [8.436, 5.262, 17.972], [0.15, 5.323, 12.505], [4.131, 0.386, 15.362], [4.161, 2.634, 6.8], [5.199, 0.071, 7.949], [8.218, 5.172, 6.015], [0.951, 0.298, 6.296], [2.693, 2.35, 6.128], [10.4, 7.28, 6.016], [2.547, 5.174, 7.559], [3.906, 0.121, 8.927], [1.69, 7.386, 11.278], [8.208, 7.57, 8.916], [5.4, 6.366, 7.482], [3.919, 6.022, 5.432], [6.625, 0.3, 8.657], [1.715, 1.569, 8.457], [2.548, 1.063, 10.889], [4.995, 1.237, 6.823], [9.597, 8.398, 8.646], [3.162, 4.442, 8.887], [3.12, 7.67, 7.36], [1.366, 6.71, 5.614], [1.316, 2.534, 18.606], [5.327, 6.25, 19.99], [1.764, 9.732, 23.564], [1.765, 6.234, 23.568], [0.336, 2.777, 19.95], [9.525, 4.431, 19.335], [1.762, 2.731, 23.564], [0.44, 7.999, 18.961], [0.006, 9.783, 19.881], [9.285, 0.883, 19.48], [0.975, 6.992, 17.163], [6.526, 9.704, 16.454], [0.121, 6.161, 19.799], [8.482, 0.976, 15.459], [4.169, 4.484, 21.555], [6.491, 0.088, 14.109], [9.418, 4.49, 21.553], [2.914, 7.983, 23.14], [5.167, 2.741, 15.202], [9.345, 8.548, 17.45], [9.422, 7.982, 21.555], [9.322, 9.17, 14.342], [2.911, 0.982, 23.137], [6.689, 0.985, 21.751], [2.038, 5.311, 17.281], [0.328, 9.732, 22.035], [5.579, 6.234, 22.039], [6.381, 1.277, 15.85], [4.339, 4.619, 19.407], [9.415, 0.988, 21.552], [1.444, 4.484, 21.75], [9.455, 9.736, 23.503], [9.453, 2.736, 23.504], [5.204, 9.706, 20.021], [9.456, 6.234, 23.51], [5.496, 4.282, 17.656], [0.382, 1.836, 11.976], [8.181, 5.037, 15.996], [4.35, 0.81, 19.163], [6.693, 4.485, 21.749], [3.421, 6.166, 18.39], [4.135, 9.627, 17.845], [7.537, 2.914, 16.726], [4.165, 0.983, 21.554], [7.016, 6.233, 23.567], [4.206, 9.735, 23.512], [1.718, 9.395, 15.432], [4.601, 0.03, 13.396], [8.16, 0.984, 23.136], [5.68, 1.44, 17.784], [4.206, 6.231, 23.508], [8.165, 7.983, 23.139], [1.448, 7.983, 21.748], [2.911, 4.481, 23.138], [7.012, 2.736, 23.566], [6.696, 7.982, 21.75], [5.575, 2.735, 22.038], [7.014, 9.732, 23.565], [9.882, 2.239, 16.125], [5.33, 0.957, 11.816], [5.576, 9.733, 22.039], [5.343, 2.797, 19.808], [9.548, 3.927, 15.218], [0.326, 2.734, 22.035], [0.022, 1.453, 17.96], [8.163, 4.484, 23.138], [1.44, 0.983, 21.748], [10.314, 8.115, 15.593], [0.328, 6.235, 22.039], [9.073, 6.633, 15.417], [4.255, 7.975, 19.382], [4.171, 7.989, 21.557], [4.202, 2.733, 23.507], [0.429, 3.84, 17.702], [7.606, 8.998, 17.754], [1.177, 1.772, 15.595], [2.944, 8.29, 14.712], [6.65, 2.891, 18.324], [6.29, 5.189, 14.908], [8.273, 10.484, 13.987], [2.313, 8.343, 19.283], [4.177, 3.159, 11.456], [8.178, 2.795, 19.334], [3.762, 8.807, 13.256], [8.548, 0.949, 12.625], [4.305, 7.968, 15.802], [1.497, 6.36, 12.689], [2.479, 1.376, 18.766], [6.044, 7.933, 17.937], [3.363, 4.886, 15.871], [6.505, 5.082, 13.007], [0.971, 9.785, 12.056], [2.335, 0.556, 15.216], [5.007, 4.303, 15.879]]}, "structure_after_r2SCAN": {"cell_angstrom": [10.5, 10.5, 29.0], "elements": "O Si O Si O O O Si Si Si Si O O O O O O O Si O O O O O O O O Si Si O O O Si Si Si Si O O O O O Si O Si Si O O Si O O O Si Si Si O O Si O O O O O O O O O O Si Si O O Si O O O O Hf O Hf O Hf O O O O O O O Hf O O O O Hf O Hf Hf Hf Hf Hf O O O O O O O O Hf Hf O O O O O O O O Hf Hf O O Hf O Hf O O Hf O Hf O Hf O O Hf O Hf O Hf Hf O Hf O O O Al O Al Al O Al O O O O O O Ge O O O Al O Al Ge", "tags": "111000110111011110001100110111010010110011110001111000000001000001000001122112111111121221121221221122221211112111222112122222222112112122121122111111111111111111111", "positions_angstrom": [[5.487, 6.118, 11.946], [1.58, 0.789, 12.143], [6.471, 2.535, 10.058], [8.991, 2.382, 6.535], [5.299, 9.043, 7.434], [9.316, 6.219, 5.449], [1.596, 7.097, 14.26], [9.289, 1.845, 11.582], [4.609, 7.704, 8.017], [3.269, 4.405, 11.278], [5.687, 2.49, 11.509], [1.773, 9.499, 9.525], [9.418, 9.768, 7.796], [10.091, 8.537, 10.162], [6.848, 5.626, 9.731], [2.488, 3.867, 18.74], [4.19, 5.225, 9.964], [3.86, 3.095, 8.322], [1.38, 1.75, 6.894], [6.755, 5.609, 5.442], [2.553, 0.894, 13.422], [4.902, 7.59, 9.627], [10.026, 8.776, 5.448], [5.055, 3.831, 6.183], [6.383, 3.429, 12.6], [8.811, 1.263, 10.11], [8.08, 2.36, 7.889], [5.524, 6.261, 10.364], [9.266, 4.989, 11.744], [8.101, 5.658, 12.605], [10.437, 7.407, 7.647], [8.998, 3.419, 11.585], [5.292, 5.45, 6.115], [2.692, 6.386, 6.466], [2.448, 0.472, 9.413], [8.342, 5.941, 9.075], [7.804, 10.35, 18.839], [9.425, 5.513, 10.171], [0.071, 2.704, 6.807], [8.96, 0.892, 5.83], [2.13, 4.168, 10.113], [1.047, 8.778, 10.791], [2.869, 5.239, 12.552], [5.134, 8.865, 16.832], [9.948, 10.167, 6.298], [8.339, 5.241, 7.634], [8.464, 3.611, 5.616], [7.497, 1.59, 9.205], [8.444, 5.276, 17.937], [0.17, 5.299, 12.487], [4.128, 0.38, 15.344], [4.161, 2.634, 6.8], [5.199, 0.071, 7.949], [8.218, 5.172, 6.015], [0.951, 0.298, 6.296], [2.693, 2.35, 6.128], [10.4, 7.28, 6.016], [2.547, 5.174, 7.559], [3.906, 0.121, 8.927], [1.69, 7.375, 11.272], [8.208, 7.57, 8.916], [5.4, 6.366, 7.482], [3.919, 6.022, 5.432], [6.625, 0.3, 8.657], [1.715, 1.569, 8.457], [2.55, 1.062, 10.886], [4.995, 1.237, 6.823], [9.597, 8.398, 8.646], [3.162, 4.442, 8.887], [3.12, 7.67, 7.36], [1.366, 6.71, 5.614], [1.278, 2.57, 18.607], [5.277, 6.27, 19.994], [1.693, 9.758, 23.572], [1.694, 6.261, 23.576], [0.301, 2.817, 19.951], [9.492, 4.458, 19.335], [1.692, 2.758, 23.572], [0.406, 8.021, 18.98], [-0.046, 9.805, 19.884], [9.24, 0.903, 19.49], [0.963, 7.023, 17.177], [6.505, 9.713, 16.452], [0.081, 6.183, 19.807], [8.469, 0.982, 15.458], [4.098, 4.511, 21.562], [6.484, 0.082, 14.11], [9.348, 4.516, 21.561], [2.844, 8.009, 23.148], [5.15, 2.754, 15.198], [9.308, 8.556, 17.44], [9.352, 8.008, 21.563], [9.31, 9.17, 14.354], [2.841, 1.009, 23.145], [6.619, 1.011, 21.759], [2.018, 5.338, 17.272], [0.258, 9.759, 22.042], [5.509, 6.26, 22.047], [6.37, 1.29, 15.854], [4.299, 4.64, 19.409], [9.345, 1.015, 21.56], [1.373, 4.511, 21.758], [9.385, 9.763, 23.51], [9.383, 2.763, 23.512], [5.148, 9.736, 20.023], [9.386, 6.26, 23.518], [5.464, 4.293, 17.652], [0.377, 1.817, 11.957], [8.18, 5.03, 15.971], [4.323, 0.839, 19.154], [6.623, 4.512, 21.756], [3.388, 6.185, 18.387], [4.107, 9.65, 17.833], [7.515, 2.929, 16.724], [4.095, 1.01, 21.562], [6.946, 6.26, 23.575], [4.136, 9.761, 23.52], [1.727, 9.375, 15.415], [4.608, 0.007, 13.394], [8.09, 1.011, 23.144], [5.664, 1.452, 17.779], [4.136, 6.258, 23.516], [8.095, 8.01, 23.146], [1.378, 8.01, 21.756], [2.841, 4.508, 23.146], [6.942, 2.762, 23.573], [6.626, 8.009, 21.758], [5.505, 2.762, 22.046], [6.944, 9.759, 23.573], [9.875, 2.24, 16.129], [5.346, 0.965, 11.822], [5.506, 9.759, 22.047], [5.302, 2.813, 19.8], [9.532, 3.909, 15.192], [0.256, 2.761, 22.043], [-0.014, 1.468, 17.977], [8.093, 4.511, 23.146], [1.37, 1.01, 21.756], [10.299, 8.115, 15.612], [0.258, 6.261, 22.046], [9.12, 6.6, 15.388], [4.212, 7.995, 19.395], [4.1, 8.016, 21.565], [4.132, 2.76, 23.514], [0.401, 3.841, 17.668], [7.576, 9.016, 17.761], [1.151, 1.727, 15.588], [2.952, 8.262, 14.721], [6.62, 2.904, 18.321], [6.283, 5.202, 14.894], [8.26, 10.48, 13.997], [2.274, 8.357, 19.288], [4.172, 3.149, 11.456], [8.139, 2.825, 19.33], [3.771, 8.781, 13.263], [8.542, 0.958, 12.638], [4.299, 7.949, 15.822], [1.502, 6.35, 12.688], [2.457, 1.431, 18.744], [6.022, 7.961, 17.956], [3.35, 4.902, 15.864], [6.513, 5.111, 13.006], [0.985, 9.776, 12.05], [2.334, 0.537, 15.206], [4.994, 4.319, 15.875]]}, "run_times": ["melt and quench of 2 cells with the learned potential PET-MAD, 64 runs (165 atoms): 2,256 to 6,742 s each on 4 vCPUs (AMD EPYC, Intel Xeon).", "r²SCAN relaxation, 128 runs (165 atoms): 96 to 715 s each on 16 vCPUs (AMD EPYC, Intel Xeon).", "HSE06 single point, 4 runs (165 atoms): 383 to 537 s each on 16 vCPUs (AMD EPYC)."]}